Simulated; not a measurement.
{"material": "amorphous SiO₂/largely crystalline HfO₂ with an oxide layer of 50% Dy and 50% In, at 3.6×10¹⁴ cations/cm²", "family": "thinner and thicker dipole layers between amorphous silica and largely crystalline hafnia", "design": {"dopant": "Dy", "codopant": "In", "share": 50, "cations": 4}, "added_cations_1e14_per_cm2": {"Dy": 1.81, "In": 1.81}, "method": "Learned potentials made this structure. NEP89 quenched the two films, and PET-MAD relaxed them, and then, with every mass set to 25 u, melted the middle of the stack at 5000 K, held it at 3200 K for 4.5 ps, cooled it to 1400 K in 9 ps and then to 100 K, and relaxed it. r²SCAN in our DFT code at 500 eV (PAW, Γ point, dipole correction) then relaxed it for up to 12 steps, towards 0.12 eV/Å. Atoms tagged 0 stayed where the potentials put them, and those tagged 2 moved as one body. The undoped stacks' and crystalline oxides' values were calculated beforehand in our DFT code, with the same PAW files. A threshold shift is the vacuum step of a blank, which is the same stack with a layer of HfO₂, less this stack's. The learned potential is poor for open 4f shells, so it melted Y in place of Dy, and only the DFT relaxation tells the two apart. There Dy is trivalent, with its 4f electrons held in the core, so their levels are left out of the gap. The blank's layer has as many cations as this one. What HSE06 adds to the blank is taken from a blank with eight. No cell was tested for whether bonds still join the silica to the hafnia.", "check_against_measurements": "At this dose the method failed its check. With La, Al and Y, mean shifts from the blank were 0.165 V off, where predicting no shift gives 0.166, though the three came out in the measured order. From the stack with no layer, which wasn't the check's zero, they were 0.05 V off. The measured values were interpolated or scaled from other doses, and the other elements and quantities are unchecked at this one. Measured with Dy alone, in other stacks: about −0.25 V from a 1 nm cap, of which an unknown share reached the interface (Van Elshocht et al., Journal of Vacuum Science and Technology B 27, 209, 2009). No measured shift was compared for In.", "limits": "There is no silicon channel, gate metal or fixed charge, and the layer was put at the interface by hand. The potentials have no explicit long-range electrostatics. PET-MAD's energies favour large dipoles more than r²SCAN's do, so it probably exaggerates differences between layers. The slab's free faces can set its gap. The melt's height is fixed by an assumed volume for each oxide, which the added thickness mostly repeats.", "note": "This is one small glass. Its step scatters from glass to glass by 0.6 to 1.2 V, depending on the layer, so only the mean of many is a prediction. A state's shares are as our DFT code divides it among the atoms, and another division would give other shares.", "caution": "Some of these results are doubtful; see the notes after them.", "zero_of_the_shifts": "The blank only adds HfO₂ to HfO₂, which should shift nothing, yet its vacuum step lies 0.21 ± 0.05 V from that of the stack with no layer, for an unknown cause. So the zero of these shifts is unsure by about that much, and those from the blank were mostly more negative than the measured ones. This layer's mean shift is negative from the blank and positive from the stack with no layer, so the calculation doesn't show which way it moves a threshold.", "threshold_shift_of_all_cells_V": {"mean": -0.118, "standard_error": 0.064, "cells": 128, "mean_from_the_stack_with_no_layer": 0.095}, "r2SCAN": {"vacuum_step_hafnia_less_silica_eV": -1.574, "slab_gap_eV": 3.607, "highest_filled_state_shares": {"Si": 0.01, "O": 0.95, "Hf": 0.04, "In": 0.0, "Dy": 0.0}, "lowest_empty_state_shares": {"Si": 0.02, "O": 0.49, "Hf": 0.12, "In": 0.37, "Dy": 0.01}, "threshold_shift_V": 0.393, "largest_force_left_eV_per_angstrom": 0.085, "dopants": {"Dy": {"effective_coordination_number": 5.98, "oxygen_bond_angstrom": 2.294, "share_of_its_oxygens_on_Si": 0.23, "share_of_its_oxygens_on_Hf": 0.85}, "In": {"effective_coordination_number": 4.6, "oxygen_bond_angstrom": 2.132, "share_of_its_oxygens_on_Si": 0.6, "share_of_its_oxygens_on_Hf": 0.5}}, "Si_O_Si_bridges": 41, "oxygens_on_one_Si": 14, "O_O_bonds": 0}, "structure_from_the_learned_potentials": {"cell_angstrom": [10.5, 10.5, 28.0], "elements": "Si Si O O O Si O Si Si O O Si O O Si O O O O O O Si O O Si Si Si Si O O O Si O O O O Si O Si O O O O O Si O O O Si O O Si O Si O O Si O O O Si O Si O O O O O Si O Si O O O O Hf O Hf O Hf O O Hf O Hf Hf O O Hf O O O Hf O Hf O Hf O O O Hf O Hf O Hf Hf O Hf O O O O O O O O O O O O Hf O O O O Hf Hf O O Hf O O O Hf Hf Hf O Hf O O Hf O O O In Dy O O O O Dy O In O", "tags": "0110110001000111101101101011110110011101111111001001001110100000110001002121111122221222211212122111112211122121112121212212121212222122211122111111111111", "positions_angstrom": [[5.265, 9.789, 6.4], [7.548, 5.768, 9.439], [2.733, 5.98, 13.482], [4.364, 3.748, 6.805], [8.673, 5.406, 10.563], [1.278, 5.383, 12.906], [2.082, 4.79, 7.455], [4.171, 7.804, 8.413], [0.012, 1.104, 7.127], [6.109, 8.978, 11.372], [4.382, 6.175, 8.133], [0.307, 8.926, 6.135], [2.952, 1.602, 7.61], [8.235, 5.97, 13.694], [9.453, 9.129, 11.411], [5.912, 0.985, 12.053], [8.449, 0.154, 15.205], [5.263, 8.869, 7.777], [0.817, 5.525, 11.357], [1.31, 1.59, 12.321], [6.665, 4.502, 8.926], [1.74, 0.173, 11.701], [1.826, 2.939, 9.327], [0.81, 10.486, 6.238], [6.699, 10.111, 12.3], [8.231, 9.89, 6.372], [9.358, 7.057, 13.904], [5.409, 7.617, 10.929], [4.275, 2.534, 13.471], [7.582, 2.338, 10.169], [0.596, 0.721, 8.625], [6.894, 10.28, 15.31], [0.345, 6.297, 13.871], [3.448, 6.298, 5.764], [4.139, 8.991, 5.474], [0.373, 9.868, 11.331], [5.519, 2.528, 12.451], [10.079, 3.3, 11.352], [2.056, 1.378, 8.943], [5.331, 3.411, 11.105], [9.205, 8.376, 9.992], [1.395, 8.176, 15.58], [6.492, 6.773, 10.132], [2.487, 9.882, 12.928], [10.121, 4.651, 10.538], [3.805, 8.647, 17.183], [1.498, 8.148, 5.344], [10.365, 4.466, 8.932], [0.715, 2.395, 13.569], [6.758, 9.815, 5.714], [2.825, 8.132, 7.555], [6.275, 3.148, 9.766], [8.307, 6.558, 8.225], [2.994, 7.885, 5.947], [4.135, 7.993, 10.0], [2.536, 0.524, 10.285], [4.228, 6.641, 13.638], [8.932, 0.849, 6.764], [9.377, 8.132, 12.67], [9.318, 9.075, 5.446], [3.603, 5.219, 7.025], [0.397, 2.699, 7.016], [4.455, 2.186, 7.411], [5.073, 0.924, 6.574], [6.88, 3.07, 13.172], [1.036, 1.639, 14.974], [5.297, 2.321, 8.81], [10.45, 8.149, 7.554], [1.056, 3.74, 8.125], [4.839, 6.81, 12.187], [9.045, 8.014, 8.383], [8.076, 9.159, 7.805], [2.088, 5.727, 22.596], [4.093, 8.024, 14.54], [9.084, 5.727, 22.593], [10.156, 8.286, 17.056], [6.877, 5.956, 16.566], [3.843, 3.87, 17.916], [0.95, 6.944, 17.829], [7.344, 9.484, 18.39], [9.077, 2.917, 22.652], [2.083, 0.476, 22.602], [0.335, 1.768, 22.23], [0.339, 0.515, 20.646], [9.639, 1.584, 15.836], [9.09, 9.606, 21.133], [9.089, 0.478, 22.604], [0.334, 3.241, 20.844], [3.836, 7.016, 22.228], [3.375, 0.396, 16.032], [5.471, 3.579, 16.157], [5.586, 8.166, 22.655], [7.294, 5.99, 18.492], [5.581, 0.476, 22.589], [2.693, 9.421, 14.881], [7.344, 0.509, 20.646], [2.087, 4.354, 21.125], [8.171, 3.052, 16.178], [10.253, 2.296, 17.798], [2.149, 4.437, 18.941], [6.683, 2.517, 17.447], [0.097, 10.285, 16.801], [9.081, 4.352, 21.126], [7.322, 5.763, 20.646], [0.236, 4.23, 18.154], [3.729, 0.101, 18.182], [9.307, 7.735, 15.375], [5.579, 4.356, 21.129], [2.088, 2.918, 22.653], [8.937, 4.658, 18.916], [2.086, 8.169, 22.654], [5.646, 7.175, 18.462], [2.075, 9.495, 19.002], [4.723, 1.926, 17.888], [7.34, 8.487, 20.843], [7.624, 0.818, 17.752], [5.581, 5.724, 22.607], [9.325, 9.736, 19.014], [3.824, 0.507, 20.641], [0.314, 4.709, 16.323], [5.587, 9.598, 21.125], [5.578, 2.917, 22.653], [3.629, 5.933, 17.035], [3.837, 8.483, 20.836], [8.421, 7.639, 18.063], [3.831, 1.767, 22.222], [4.177, 2.182, 15.414], [3.833, 3.231, 20.828], [5.866, 4.218, 18.754], [7.335, 7.016, 22.23], [0.339, 8.487, 20.833], [0.34, 5.764, 20.641], [7.328, 3.237, 20.834], [0.55, 0.605, 18.592], [0.339, 7.02, 22.224], [2.088, 9.604, 21.127], [3.84, 5.76, 20.644], [5.253, 7.247, 16.43], [2.28, 1.499, 18.489], [5.485, 9.847, 19.043], [7.332, 1.77, 22.224], [9.091, 8.166, 22.656], [5.196, 5.882, 14.652], [2.895, 3.404, 16.297], [1.726, 6.096, 15.888], [3.007, 7.316, 18.754], [6.575, 9.067, 16.406], [6.515, 9.666, 13.841], [8.293, 10.33, 11.815], [1.32, 3.895, 13.497], [7.11, 4.59, 14.816], [6.011, 1.111, 15.634], [8.474, 2.273, 11.976], [9.573, 2.321, 13.779]]}, "structure_after_r2SCAN": {"cell_angstrom": [10.5, 10.5, 28.0], "elements": "Si Si O O O Si O Si Si O O Si O O Si O O O O O O Si O O Si Si Si Si O O O Si O O O O Si O Si O O O O O Si O O O Si O O Si O Si O O Si O O O Si O Si O O O O O Si O Si O O O O Hf O Hf O Hf O O Hf O Hf Hf O O Hf O O O Hf O Hf O Hf O O O Hf O Hf O Hf Hf O Hf O O O O O O O O O O O O Hf O O O O Hf Hf O O Hf O O O Hf Hf Hf O Hf O O Hf O O O In Dy O O O O Dy O In O", "tags": "0110110001000111101101101011110110011101111111001001001110100000110001002121111122221222211212122111112211122121112121212212121212222122211122111111111111", "positions_angstrom": [[5.265, 9.789, 6.4], [7.546, 5.766, 9.418], [2.765, 6.046, 13.335], [4.364, 3.748, 6.805], [8.647, 5.404, 10.56], [1.296, 5.46, 12.806], [2.082, 4.79, 7.455], [4.171, 7.804, 8.413], [0.012, 1.104, 7.127], [6.14, 8.99, 11.257], [4.382, 6.175, 8.133], [0.307, 8.926, 6.135], [2.952, 1.602, 7.61], [8.271, 6.026, 13.63], [9.481, 9.178, 11.379], [5.856, 0.982, 11.898], [8.485, 0.207, 14.996], [5.263, 8.869, 7.777], [0.801, 5.596, 11.273], [1.416, 1.641, 12.279], [6.665, 4.502, 8.926], [1.793, 0.195, 11.692], [1.824, 2.938, 9.326], [0.81, 10.486, 6.238], [6.689, 10.143, 12.175], [8.231, 9.89, 6.372], [9.389, 7.114, 13.859], [5.43, 7.631, 10.851], [4.303, 2.572, 13.365], [7.615, 2.317, 10.091], [0.596, 0.721, 8.625], [6.941, 10.325, 15.163], [0.378, 6.368, 13.782], [3.448, 6.298, 5.764], [4.139, 8.991, 5.474], [0.391, 9.936, 11.345], [5.557, 2.523, 12.363], [10.116, 3.328, 11.33], [2.056, 1.378, 8.943], [5.389, 3.464, 11.062], [9.242, 8.395, 9.98], [1.473, 8.171, 15.49], [6.488, 6.816, 10.012], [2.549, 9.897, 12.907], [10.112, 4.681, 10.52], [3.86, 8.7, 16.936], [1.498, 8.148, 5.344], [10.365, 4.466, 8.932], [0.77, 2.472, 13.484], [6.758, 9.815, 5.714], [2.825, 8.132, 7.555], [6.306, 3.14, 9.729], [8.307, 6.558, 8.225], [2.994, 7.885, 5.947], [4.104, 8.001, 9.995], [2.571, 0.514, 10.259], [4.286, 6.606, 13.512], [8.932, 0.849, 6.764], [9.379, 8.206, 12.647], [9.318, 9.075, 5.446], [3.603, 5.219, 7.025], [0.397, 2.699, 7.016], [4.455, 2.186, 7.411], [5.073, 0.924, 6.574], [6.94, 2.987, 13.085], [1.096, 1.785, 14.917], [5.297, 2.321, 8.81], [10.45, 8.149, 7.554], [1.056, 3.74, 8.125], [4.95, 6.758, 12.091], [9.045, 8.014, 8.383], [8.076, 9.159, 7.805], [2.143, 5.785, 22.4], [4.21, 7.999, 14.398], [9.138, 5.785, 22.396], [10.249, 8.323, 16.993], [6.949, 5.978, 16.387], [3.915, 3.918, 17.8], [1.038, 6.945, 17.72], [7.386, 9.456, 18.2], [9.132, 2.975, 22.456], [2.137, 0.534, 22.406], [0.39, 1.826, 22.034], [0.394, 0.573, 20.45], [9.685, 1.605, 15.703], [9.145, 9.664, 20.936], [9.143, 0.536, 22.407], [0.389, 3.299, 20.647], [3.891, 7.074, 22.032], [3.398, 0.466, 15.916], [5.529, 3.592, 16.032], [5.64, 8.224, 22.459], [7.352, 6.004, 18.308], [5.636, 0.534, 22.392], [2.82, 9.378, 14.853], [7.398, 0.567, 20.449], [2.141, 4.412, 20.928], [8.214, 3.072, 16.041], [10.298, 2.349, 17.662], [2.196, 4.48, 18.772], [6.744, 2.496, 17.28], [0.176, 10.33, 16.621], [9.136, 4.41, 20.93], [7.376, 5.821, 20.45], [0.286, 4.291, 18.008], [3.789, 0.174, 18.017], [9.365, 7.794, 15.326], [5.634, 4.414, 20.932], [2.143, 2.976, 22.456], [8.975, 4.687, 18.744], [2.141, 8.227, 22.458], [5.73, 7.25, 18.272], [2.136, 9.532, 18.8], [4.768, 1.979, 17.758], [7.395, 8.545, 20.647], [7.706, 0.793, 17.553], [5.636, 5.782, 22.41], [9.406, 9.738, 18.799], [3.878, 0.565, 20.444], [0.299, 4.759, 16.181], [5.641, 9.656, 20.929], [5.633, 2.975, 22.456], [3.72, 5.984, 16.899], [3.892, 8.541, 20.639], [8.491, 7.637, 17.937], [3.886, 1.825, 22.026], [4.187, 2.24, 15.296], [3.888, 3.289, 20.631], [5.906, 4.279, 18.613], [7.39, 7.074, 22.034], [0.394, 8.545, 20.637], [0.395, 5.822, 20.445], [7.383, 3.295, 20.637], [0.611, 0.668, 18.402], [0.393, 7.078, 22.028], [2.142, 9.662, 20.93], [3.895, 5.818, 20.448], [5.337, 7.24, 16.235], [2.336, 1.56, 18.338], [5.536, 9.89, 18.848], [7.386, 1.828, 22.028], [9.146, 8.224, 22.459], [5.219, 5.802, 14.518], [2.949, 3.511, 16.17], [1.783, 6.08, 15.774], [3.114, 7.388, 18.572], [6.65, 9.085, 16.236], [6.493, 9.716, 13.715], [8.293, 10.374, 11.726], [1.352, 3.979, 13.406], [7.165, 4.57, 14.669], [6.04, 1.138, 15.532], [8.544, 2.206, 11.874], [9.631, 2.34, 13.671]]}, "notes_on_the_results": {"known_limit": "Where our DFT code holds a lanthanide's 4f shell in the core, it uses pslibrary's PAW files with an added f projector. That projector was set by agreement with VASP, so a repeat in VASP isn't wholly independent. "}, "run_times": ["melt and quench of 2 cells with the learned potential PET-MAD, 64 runs (154 atoms): 1,740 to 5,097 s each on 4 vCPUs (AMD EPYC, Intel Xeon).", "r²SCAN relaxation in our DFT code, 128 runs (154 atoms): 79 to 1,364 s each on 16 vCPUs (AMD EPYC, Intel Xeon).", "HSE06 single point in our DFT code, 4 runs (154 atoms): 399 to 471 s each on 16 vCPUs (AMD EPYC)."]}